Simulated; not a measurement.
{"series": "Ions by the loss of X from Se(NHtBu)X, in the gas", "what_changes": "the ligand X", "about": "These values are gathered from the members' own records, and the series may have further members that aren't given here. A pair of members is compared in the methods that have both. The methods disagree on it if two put it in opposite orders, each by more than any stated margin, and it's otherwise too close to tell if one is within that margin. Signs are counted likewise. A percentage is null where the mean size is within the margin. Agreement between methods doesn't show that they're right.", "quantities": [{"quantity": "the threshold at 0 K of dissociative attachment, with the electron on what is lost, in eV", "methods_and_checks": ["A threshold is the least energy that an electron has to bring for the parts at rest, with no barrier or resonance calculated, and a negative one means that the step gives out energy. Single points in PySCF, in a triple-zeta basis with diffuse functions (quadruple zeta for CCSD(T)), on ωB97X-D3(BJ) structures, with a shared spin–orbit shift and, unless the value is vertical, zero-point energy. A member may never have been made. Each ion has the lowest form that any start reached. Other isomers weren't searched for, and may lie lower. Thresholds of attachment aren't checked against measurements."], "members": [{"member": "e⁻ + SeH(NHtBu) → Se(NHtBu) + H⁻ (X = H)", "ωB97M-V": 1.95, "PBE0-D3(BJ)": 2.04, "r²SCAN-D4": 1.95, "B2GP-PLYP-D3(BJ)": 2.11, "CCSD(T)": 2.04}, {"member": "e⁻ + SeMe(NHtBu) → Se(NHtBu) + CH3⁻ (X = Me)", "ωB97M-V": 2.21, "PBE0-D3(BJ)": 2.29, "r²SCAN-D4": 2.17, "B2GP-PLYP-D3(BJ)": 2.22, "CCSD(T)": 2.24}, {"member": "e⁻ + SeCl(NHtBu) → Se(NHtBu) + Cl⁻ (X = Cl)", "ωB97M-V": -1.04, "PBE0-D3(BJ)": -0.93, "r²SCAN-D4": -0.99, "B2GP-PLYP-D3(BJ)": -1.03, "CCSD(T)": -0.99}, {"member": "e⁻ + Se(NH2)(NHtBu) → Se(NHtBu) + NH2⁻ (X = NH2, amido)", "ωB97M-V": 1.55, "PBE0-D3(BJ)": 1.62, "r²SCAN-D4": 1.5, "B2GP-PLYP-D3(BJ)": 1.49, "CCSD(T)": 1.52}], "agreement": {"margin": 0.05, "all methods": {"on_each_member's_sign": {"agree": 4, "disagree": 0}, "on_each_pair's_order": {"agree": 6, "disagree": 0}}, "PBE0-D3(BJ) against ωB97M-V": {"on_each_member's_sign": {"agree": 4, "disagree": 0}, "on_each_pair's_order": {"agree": 6, "disagree": 0}, "mean_difference": 0.0875, "mean_absolute_difference_as_percent_of_the_mean_size": 5.2, "mean_absolute_difference_in_changes_between_members_as_percent_of_their_mean_size": 1.3}, "r²SCAN-D4 against ωB97M-V": {"on_each_member's_sign": {"agree": 4, "disagree": 0}, "on_each_pair's_order": {"agree": 6, "disagree": 0}, "mean_difference": -0.01, "mean_absolute_difference_as_percent_of_the_mean_size": 2.1, "mean_absolute_difference_in_changes_between_members_as_percent_of_their_mean_size": 3.3}, "B2GP-PLYP-D3(BJ) against ωB97M-V": {"on_each_member's_sign": {"agree": 4, "disagree": 0}, "on_each_pair's_order": {"agree": 6, "disagree": 0}, "mean_difference": 0.03, "mean_absolute_difference_as_percent_of_the_mean_size": 3.6, "mean_absolute_difference_in_changes_between_members_as_percent_of_their_mean_size": 6.5}, "CCSD(T) against ωB97M-V": {"on_each_member's_sign": {"agree": 4, "disagree": 0}, "on_each_pair's_order": {"agree": 6, "disagree": 0}, "mean_difference": 0.035, "mean_absolute_difference_as_percent_of_the_mean_size": 3.0, "mean_absolute_difference_in_changes_between_members_as_percent_of_their_mean_size": 3.7}}}, {"quantity": "the threshold at 0 K of dissociative ionisation, in eV", "methods_and_checks": ["A threshold is the least energy that an electron has to bring for the parts at rest, with no barrier or resonance calculated, and a negative one means that the step gives out energy. Single points in PySCF, in a triple-zeta basis with diffuse functions (quadruple zeta for CCSD(T)), on ωB97X-D3(BJ) structures, with a shared spin–orbit shift and, unless the value is vertical, zero-point energy. A member may never have been made. Each ion has the lowest form that any start reached. Other isomers weren't searched for, and may lie lower. The check that follows covers only the members that are marked as within it. On 16 measured thresholds of dissociative ionisation (of halomethanes, three hydrides and three carbonyls), ωB97M-V is off by a mean of 0.25 eV (2.1%), which passes the limit of 3% that was set beforehand, as do its trends."], "members": [{"member": "e⁻ + SeH(NHtBu) → Se(NHtBu)⁺ + H + 2 e⁻ (X = H)", "ωB97M-V": 10.49, "PBE0-D3(BJ)": 10.41, "r²SCAN-D4": 10.38, "B2GP-PLYP-D3(BJ)": 10.28, "CCSD(T)": 10.4}, {"member": "e⁻ + SeMe(NHtBu) → Se(NHtBu)⁺ + CH3 + 2 e⁻ (X = Me)", "ωB97M-V": 10.04, "PBE0-D3(BJ)": 10.0, "r²SCAN-D4": 9.79, "B2GP-PLYP-D3(BJ)": 9.83, "CCSD(T)": 9.93}, {"member": "e⁻ + SeCl(NHtBu) → Se(NHtBu)⁺ + Cl + 2 e⁻ (X = Cl)", "ωB97M-V": 10.32, "PBE0-D3(BJ)": 10.37, "r²SCAN-D4": 10.33, "B2GP-PLYP-D3(BJ)": 10.14, "CCSD(T)": 10.17}, {"member": "e⁻ + Se(NH2)(NHtBu) → Se(NHtBu)⁺ + NH2 + 2 e⁻ (X = NH2, amido)", "ωB97M-V": 9.99, "PBE0-D3(BJ)": 9.94, "r²SCAN-D4": 9.78, "B2GP-PLYP-D3(BJ)": 9.8, "CCSD(T)": 9.88}], "agreement": {"margin": 0.05, "all methods": {"on_each_member's_sign": {"agree": 4, "disagree": 0}, "on_each_pair's_order": {"agree": 4, "disagree": 0, "too_close_to_tell": 2}}, "PBE0-D3(BJ) against ωB97M-V": {"on_each_member's_sign": {"agree": 4, "disagree": 0}, "on_each_pair's_order": {"agree": 4, "disagree": 0, "too_close_to_tell": 2}, "mean_difference": -0.03, "mean_absolute_difference_as_percent_of_the_mean_size": 0.5, "mean_absolute_difference_in_changes_between_members_as_percent_of_their_mean_size": 22.5}, "r²SCAN-D4 against ωB97M-V": {"on_each_member's_sign": {"agree": 4, "disagree": 0}, "on_each_pair's_order": {"agree": 4, "disagree": 0, "too_close_to_tell": 2}, "mean_difference": -0.14, "mean_absolute_difference_as_percent_of_the_mean_size": 1.4, "mean_absolute_difference_in_changes_between_members_as_percent_of_their_mean_size": 49.4}, "B2GP-PLYP-D3(BJ) against ωB97M-V": {"on_each_member's_sign": {"agree": 4, "disagree": 0}, "on_each_pair's_order": {"agree": 5, "disagree": 0, "too_close_to_tell": 1}, "mean_difference": -0.197, "mean_absolute_difference_as_percent_of_the_mean_size": 1.9, "mean_absolute_difference_in_changes_between_members_as_percent_of_their_mean_size": 6.2}, "CCSD(T) against ωB97M-V": {"on_each_member's_sign": {"agree": 4, "disagree": 0}, "on_each_pair's_order": {"agree": 5, "disagree": 0, "too_close_to_tell": 1}, "mean_difference": -0.115, "mean_absolute_difference_as_percent_of_the_mean_size": 1.1, "mean_absolute_difference_in_changes_between_members_as_percent_of_their_mean_size": 10.1}}}, {"quantity": "the threshold at 0 K of dissociative attachment, with the electron on what remains, in eV", "methods_and_checks": ["A threshold is the least energy that an electron has to bring for the parts at rest, with no barrier or resonance calculated, and a negative one means that the step gives out energy. Single points in PySCF, in a triple-zeta basis with diffuse functions (quadruple zeta for CCSD(T)), on ωB97X-D3(BJ) structures, with a shared spin–orbit shift and, unless the value is vertical, zero-point energy. A member may never have been made. Each ion has the lowest form that any start reached. Other isomers weren't searched for, and may lie lower. Thresholds of attachment aren't checked against measurements."], "members": [{"member": "e⁻ + SeH(NHtBu) → Se(NHtBu)⁻ + H (X = H)", "ωB97M-V": 1.35, "PBE0-D3(BJ)": 1.35, "r²SCAN-D4": 1.33, "B2GP-PLYP-D3(BJ)": 1.3, "CCSD(T)": 1.3}, {"member": "e⁻ + SeMe(NHtBu) → Se(NHtBu)⁻ + CH3 (X = Me)", "ωB97M-V": 0.9, "PBE0-D3(BJ)": 0.94, "r²SCAN-D4": 0.74, "B2GP-PLYP-D3(BJ)": 0.86, "CCSD(T)": 0.83}, {"member": "e⁻ + SeCl(NHtBu) → Se(NHtBu)⁻ + Cl (X = Cl)", "ωB97M-V": 1.18, "PBE0-D3(BJ)": 1.3, "r²SCAN-D4": 1.29, "B2GP-PLYP-D3(BJ)": 1.16, "CCSD(T)": 1.07}, {"member": "e⁻ + Se(NH2)(NHtBu) → Se(NHtBu)⁻ + NH2 (X = NH2, amido)", "ωB97M-V": 0.85, "PBE0-D3(BJ)": 0.88, "r²SCAN-D4": 0.73, "B2GP-PLYP-D3(BJ)": 0.82, "CCSD(T)": 0.78}], "agreement": {"margin": 0.05, "all methods": {"on_each_member's_sign": {"agree": 4, "disagree": 0}, "on_each_pair's_order": {"agree": 4, "disagree": 0, "too_close_to_tell": 2}}, "PBE0-D3(BJ) against ωB97M-V": {"on_each_member's_sign": {"agree": 4, "disagree": 0}, "on_each_pair's_order": {"agree": 4, "disagree": 0, "too_close_to_tell": 2}, "mean_difference": 0.0475, "mean_absolute_difference_as_percent_of_the_mean_size": 4.4, "mean_absolute_difference_in_changes_between_members_as_percent_of_their_mean_size": 20.8}, "r²SCAN-D4 against ωB97M-V": {"on_each_member's_sign": {"agree": 4, "disagree": 0}, "on_each_pair's_order": {"agree": 4, "disagree": 0, "too_close_to_tell": 2}, "mean_difference": -0.0475, "mean_absolute_difference_as_percent_of_the_mean_size": 9.6, "mean_absolute_difference_in_changes_between_members_as_percent_of_their_mean_size": 51.1}, "B2GP-PLYP-D3(BJ) against ωB97M-V": {"on_each_member's_sign": {"agree": 4, "disagree": 0}, "on_each_pair's_order": {"agree": 5, "disagree": 0, "too_close_to_tell": 1}, "mean_difference": -0.035, "mean_absolute_difference_as_percent_of_the_mean_size": 3.3, "mean_absolute_difference_in_changes_between_members_as_percent_of_their_mean_size": 5.6}, "CCSD(T) against ωB97M-V": {"on_each_member's_sign": {"agree": 4, "disagree": 0}, "on_each_pair's_order": {"agree": 5, "disagree": 0, "too_close_to_tell": 1}, "mean_difference": -0.075, "mean_absolute_difference_as_percent_of_the_mean_size": 7.0, "mean_absolute_difference_in_changes_between_members_as_percent_of_their_mean_size": 10.1}}}]}